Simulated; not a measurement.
{"formula": "MgCd4Te5", "space_group": "R3m", "property": "Bader charges", "method": {"name": "r²SCAN+rVV10, with Bader's analysis of the density", "program": "our DFT code", "known_error": "In our tests on over 100 crystals, our DFT code's and VASP's mean charges of an element differed by 0.01 e in the median, and by about 0.3 e at most, in perchlorates, where our DFT code's match a calculation with all the electrons."}, "notes": ["Sites are numbered by element in the order of the structure's list, and are given only where an element's atoms differ by 0.05 e or more.", "A Bader charge is not an oxidation state: in a salt it's usually smaller, and in an alloy it also counts how the atoms share the space.", "Our own script averages the atoms' charges, and gives any maximum of the density on a bond between two like atoms of a non-metal or metalloid to those atoms.", "The values leave out spin–orbit coupling.", "The remaining notes are on the crystal's structure and ground state.", "The gap in r²SCAN+rVV10 is typically 20 to 30% too narrow, by our tests.", "With spin–orbit coupling a gap in r²SCAN+rVV10 is usually too narrow, so it needn't be nearer the real one than the gap without."], "values": {"mean_charges_e": {"Mg": 1.6, "Cd": 0.61, "Te": -0.81}, "charges_of_unlike_sites_e": {"Te1": -0.61, "Te2": -1.35, "Te3": -0.61, "Te4": -0.61, "Te5": -0.86}, "mean_basin_volumes_Å3": {"Mg": 7.7, "Cd": 24.6, "Te": 47.6}}, "structure": {"cell": {"a": 4.601, "c": 56.291}, "sites": [["Mg", "3a", 0, 0, 0], ["Cd", "3a", 0, 0, 0.1998], ["Cd", "3a", 0, 0, 0.399], ["Cd", "3a", 0, 0, 0.6001], ["Cd", "3a", 0, 0, 0.7994], ["Te", "3a", 0, 0, 0.1496], ["Te", "3a", 0, 0, 0.3487], ["Te", "3a", 0, 0, 0.55], ["Te", "3a", 0, 0, 0.7493], ["Te", "3a", 0, 0, 0.9505]], "relaxed_in": "r²SCAN+rVV10", "starting_structure": "a calculated one from the Alexandria database"}, "ground_state": {"method": "r²SCAN+rVV10", "program": "our DFT code", "energy_above_hull_meV_per_atom": 1, "magnetic_order": "none"}, "run_times": {"this_property": ["Our DFT code, r²SCAN+rVV10 single point with Bader charges (10 atoms, 128 k-points): 54 s on 4 vCPUs (Intel Xeon)."]}}